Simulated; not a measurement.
{"formula": "Mn4Al11", "space_group": "P-1", "property": "pair of antisites", "of": {"defect": "Al and Mn on each other's sites", "charge": 0}, "method": {"name": "r²SCAN supercell, relaxed in a fixed cell", "program": "dft", "known_error": "It wasn't checked against measurement; in seven tests a larger cell changed it by up to 0.34 eV, and may change it by more where the two atoms aren't neighbours or leave their sites."}, "notes": ["Those differ slightly, which adds to the error of any difference between the runs, and can by itself fail a check.", "Two nearby atoms of unlike elements, from among Al and Mn, were exchanged in a ferrimagnetic supercell of 60 atoms that repeats every 10.2 Å, and all atoms were relaxed in the fixed cell.", "An element's sites are numbered in the order in which the structure lists them.", "The remaining notes are on the crystal's structure and ground state.", "r²SCAN can give a metal moments that are too large, or that the real one lacks, and can choose the wrong order."], "structure": {"cell": {"a": 5.006, "b": 5.099, "c": 8.804, "alpha": 74.72, "beta": 87.98, "gamma": 79.9}, "sites": [["Mn", "2i", 0.3235, 0.8635, 0.5969], ["Mn", "2i", 0.3373, 0.6107, 0.1287], ["Al", "1a", 0, 0, 0], ["Al", "2i", 0.0659, 0.8441, 0.318], ["Al", "2i", 0.154, 0.5411, 0.8735], ["Al", "2i", 0.1602, 0.3003, 0.3778], ["Al", "2i", 0.4142, 0.3419, 0.6313], ["Al", "2i", 0.4763, 0.1054, 0.1274]], "relaxed_in": "r²SCAN", "starting_structure": "a measured one from the Crystallography Open Database"}, "values": {"energy_to_exchange_two_nearby_atoms_eV": 1.04}, "ground_state": {"method": "r²SCAN", "program": "dft", "energy_above_hull_meV_per_atom": 9, "magnetic_order": "ferrimagnetic"}, "notes_on_the_results": {"notes": ["The cheapest pair is Al2–Mn1 (2.46 Å), whose exchange takes 1.04 eV.", "The mean distance to the atoms that were nearest to each site goes from 2.62 to 2.61 Å with Mn on Al2's site (6 Al and 1 Mn, which end at 2.54 to 2.69 Å) and from 2.64 to 2.67 Å with Al on Mn1's site (2 Mn and 8 Al, which end at 2.54 to 2.77 Å).", "The exchanged atoms' moments: Mn −3.3 μB, against +2.6 on its own site. Each is counted in a sphere whose size follows the atom's shortest bond, so part of a change can come from that. It changes the crystal's net moment by −7.25 μB. The supercell loses most of its net moment, so a lone defect's effect on the moment may be very different.", "A learned potential (PET-OMat) gave DFT its first guesses, and found no other low minimum by pushing the atoms around this pair, leaving aside any in which it goes back. Also relaxed: Al4–Mn1 (2.57 Å), 0.05 eV higher; Al5–Mn1 (2.70 Å), 0.09 eV higher; Al5–Mn1 (2.65 Å), 0.13 eV higher; Al5–Mn1 (2.56 Å), 0.15 eV higher; Al4–Mn1 (2.56 Å), 0.16 eV higher; Al3–Mn1 (2.75 Å), 0.19 eV higher; Al4–Mn1 (2.68 Å), 0.19 eV higher; Al6–Mn1 (2.71 Å), 0.33 eV higher; Al4–Mn2 (2.57 Å), 0.38 eV higher; Al5–Mn2 (2.58 Å), 0.45 eV higher; Al1–Mn1 (4.03 Å), 0.53 eV higher; Al2–Mn2 (2.52 Å), 0.60 eV higher. Further pairs were relaxed only with that potential, which puts Al1–Mn2 (2.42 Å), Al3–Mn2 (2.59 Å), Al3–Mn2 (2.53 Å) and 4 more higher, though it can misrank them."]}, "run_times": {"this_property": ["The learned potential PET-OMat, relaxations of a supercell with an antisite pair (60 atoms, 20 defect positions): 47 s on 16 vCPUs (AMD EPYC).", "r²SCAN relaxation in a fixed cell, 15 runs (60 atoms, 3×3×3 k-mesh, spin-polarised): from 90 s (5 steps) to 2.6 min (6 steps) on 16 vCPUs (AMD EPYC), summing to 29 min.", "r²SCAN single point, 14 runs (spin-polarised): from 63 s (60 atoms, 3×3×3 k-mesh) to 7.2 min (60 atoms, 180 k-points) on 16 vCPUs, summing to 46 min.", "r²SCAN single point (15 atoms, 108 k-points, spin-polarised): 21 s on 4 vCPUs (AMD EPYC 9R45).", "r²SCAN relaxation in a fixed cell, with its SCF unconverged, 5 runs (60 atoms, 3×3×3 k-mesh, spin-polarised): from 13 min to 25 min (1 step) on 16 vCPUs, summing to 86 min.", "r²SCAN relaxation in a fixed cell, 5 runs (60 atoms, 3×3×3 k-mesh, spin-polarised): from 27 min to 47 min (both of those: 8 steps) on 32 vCPUs (AMD EPYC), summing to 2.9 h.", "r²SCAN single point, 2 runs (60 atoms, 3×3×3 k-mesh, spin-polarised): 8.5 to 9.3 min each on 32 vCPUs (AMD EPYC).", "r²SCAN single point, 3 runs (60 atoms, 3×3×3 k-mesh, spin-polarised): 5.4 to 26 min each on 16 vCPUs (AMD EPYC), summing to 54 min.", "Together these used 159 vCPU-hours.", "Its runs, timed or not, include those on the perfect crystal."]}}